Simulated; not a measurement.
{"formula": "SrSnVO5", "space_group": "C2/c", "property": "lattice thermal conductivity", "of": {"temperature_K": 600}, "method": {"name": "the phonons' Boltzmann equation by relaxation times, with three-phonon and isotope scattering but none by spins, and wave-like tunnelling between branches, on forces from r²SCAN+U", "program": "The DFT code and phono3py 4.13, with our own scripts for the force constants", "known_error": "In our tests near 300 K, some in PBEsol, crystals that were too anharmonic for this method or had imaginary modes came out at 0.3 to 4 times the measured value."}, "notes": ["The crystal is taken as perfectly ordered, and any mixing of its elements on one kind of site, as in a solid solution, would usually lower the conductivity, and greatly if their masses differ widely.", "The forces are those of the antiferromagnetic state that was calculated, at 0 K. Heat that the spins carry is left out, and so is their scattering of phonons. That scattering would lower the lattice's part, above all where the spins are disordered. In our test at 300 K, MnF₂, MnO and MnTe, and NiO and Fe₂O₃ with a U, came out at 0.7 to 1.4 times their measured conductivities, but Cr₂O₃ at 3.4 times.", "Wavevectors q are in the reciprocal axes of the conventional cell.", "The values leave out spin–orbit coupling.", "The remaining notes are on the crystal's structure and ground state.", "r²SCAN+U can choose the wrong magnetic order, or give one to a crystal that really has none.", "A U can give moments to a compound with one d electron that really has none, as it does the metal SrVO₃, and VO₂, whose ions really pair."], "caution": "Some of these results are doubtful; see the notes after them.", "structure": {"cell": {"a": 6.817, "b": 9.485, "c": 7.347, "beta": 111.8}, "sites": [["Sr", "4e", 0, 0.332, 0.25], ["Sn", "4a", 0, 0, 0], ["V", "4e", 0, 0.6808, 0.25], ["O", "4e", 0, 0.0769, 0.25], ["O", "8f", 0.1003, 0.2029, 0.6107], ["O", "8f", 0.1787, 0.4372, 0.9215]], "relaxed_in": "r²SCAN+U (U = 1 eV on V)", "starting_structure": "a calculated one from the Alexandria database"}, "values": {"conductivity_W_per_m_K": null}, "ground_state": {"method": "r²SCAN+U", "program": "dft", "energy_above_hull_meV_per_atom": 54, "magnetic_order": "antiferromagnetic"}, "notes_on_the_results": {"notes": ["Those differ slightly, which adds to the error of any difference between the runs, and can by itself fail a check.", "The conductivity isn't settled, since the fitted force constants give imaginary phonons, among them a long sound wave of 6i cm⁻¹ at q = (0, 1/5, 0) (in the Brillouin zone of C2/c), moving the atoms mostly along c, with 34% of its kinetic energy on Sr, 31% on Sn, 22% on O and 13% on V, which may be the fit's error or a real instability.", "With the imaginary modes simply left out, phono3py gives 2.4 W/(m K) at 600 K, as a mean over directions, with principal values from 2.0 to 3.0. That is by relaxation times and tunnelling, and without four-phonon scattering. It may be far off, and counts as no value. In our test in DFT, five real crystals with modes of up to 110i cm⁻¹ came out at 0.3 to 1.9 times their measured conductivities.", "Its harmonic spectrum, by frozen waves, leaves it unsettled whether any mode is imaginary. The lowest came out at 9i cm⁻¹ at q = (0, 2/5, 0)."]}, "run_times": {"this_property": ["Drawing of randomly displaced supercells: 2 s on 4 vCPUs (AMD EPYC).", "r²SCAN+U single point, 89 runs (spin-polarised): from 18 s (48 atoms, 2×2×2 k-mesh) to 1.9 min (80 atoms, 9 k-points) on 16 vCPUs (AMD EPYC), summing to 73 min.", "r²SCAN+U single point (80 atoms, 2×2×2 k-mesh, spin-polarised): 4.0 min on 16 vCPUs (AMD EPYC).", "PBEsol+U single point, 4 runs (16 atoms, spin-polarised): from 10 s (24 k-points, light settings) to 20 s (45 k-points) on 4 vCPUs (AMD EPYC), summing to 59 s.", "PBEsol+U single point (16 atoms, 175 k-points, spin-polarised): 16 s on 16 vCPUs (AMD EPYC).", "PBEsol+U search for the lowest filling of the orbitals, 2 runs (16 atoms, 18 k-points, spin-polarised, light settings): 17 to 24 s each on 4 vCPUs (AMD EPYC).", "PBEsol+U relaxation (16 atoms, 45 k-points, spin-polarised, 6 steps): 15 s on 16 vCPUs (AMD EPYC).", "PBEsol+U single point with band energies, 3 runs (16 atoms, 175 k-points, spin-polarised): from 15 s (bands at 32 k-points) to 31 s (bands at 120 k-points) on 16 vCPUs (AMD EPYC), summing to 64 s.", "PBEsol+U DFPT permittivity and Born charges with their ground state (16 atoms, 96 k-points, further k-points of its own for the field's response, spin-polarised): 58 s on 16 vCPUs (AMD EPYC).", "phono3py, harmonic phonons, after a fit of force constants to given forces (16 atoms, 490 q-points): 1.7 min on 16 vCPUs (AMD EPYC).", "phono3py, phonon Boltzmann transport by relaxation times with three-phonon scattering, after a fit of force constants to given forces (16 atoms, 490 q-points): 5.0 min on 16 vCPUs (AMD EPYC).", "Together these used 23 vCPU-hours."]}}